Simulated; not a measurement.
{"formula": "LiCaMoF6", "space_group": "P4_2nm", "property": "band gap", "method": {"name": "HSE06, without phonons or spin–orbit coupling", "program": "dft", "known_error": "In our one test on a magnet of a 4d or 5d metal HSE06's gap was about 2 eV wider than the measured one, and in 44 magnetic insulators of 3d metals it missed by 0.7 eV on average."}, "notes": ["The least direct gap is taken within one spin.", "Excitations within a partly filled d shell can absorb light far below this gap.", "An atomic sphere holds only a third to three quarters of a 4d or 5d ion's spin.", "The remaining notes are on the crystal's structure and ground state.", "The gap in r²SCAN+U may be too narrow, but a U on Mo or W can also open a gap in a crystal that is really a metal.", "r²SCAN+U can choose the wrong magnetic order, or give one to a crystal that really has none."], "caution": "The crystal's structure or ground state is in some doubt; see the notes after the results.", "values": {"band_gap_eV": 4.45, "gap_type": "between opposite spins", "valence_top_at": "Γ", "conduction_bottom_at": "Γ", "least_direct_gap_eV": 5.1, "least_direct_gap_at": "Γ", "sizes_of_the_largest_moments_within_atomic_spheres_μB": {"Mo": 1.76}}, "structure": {"cell": {"a": 4.926, "c": 9.927}, "sites": [["Li", "2a", 0, 0, 0], ["Ca", "2a", 0, 0, 0.3305], ["Mo", "2a", 0, 0, 0.6645], ["F", "4c", 0.1822, 0.1822, 0.8294], ["F", "4c", 0.2001, 0.2001, 0.5098], ["F", "4c", 0.2032, 0.2032, 0.1563]], "relaxed_in": "r²SCAN+U (U = 2.7 eV on Mo)", "starting_structure": "a calculated one from the Alexandria database"}, "ground_state": {"method": "r²SCAN+U", "program": "dft", "energy_above_hull_meV_per_atom": 24, "band_gap_eV": 4.83, "magnetic_order": "ferromagnetic", "kind_of_order_is_decided_in_this_method": false}, "notes_on_the_results": {"notes": ["The valence top is in the majority spin, and the conduction bottom in the other.", "The remaining notes are on the crystal's structure and ground state.", "The magnetic order is undecided, since the lowest states are too close to rank with confidence."]}, "run_times": {"this_property": ["HSE06 single point, 2 runs (18 atoms, 32 k-points, spin-polarised): 20 to 28 s each on 16 vCPUs.", "PBEsol+U single point (18 atoms, 18 k-points, spin-polarised): 14 s on 4 vCPUs (Intel Xeon).", "Together these used 14 vCPU-minutes."]}}